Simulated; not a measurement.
{"formula": "CuV2O6", "space_group": "C2/m", "property": "altermagnetism and spin splitting", "method": {"name": "r²SCAN", "program": "dft", "known_error": "Its classing of a given order agreed with a second analysis for all 137 antiferromagnets in our tests, so it is as sure as the calculated order and structure."}, "notes": ["The remaining notes are on the crystal's structure and ground state.", "r²SCAN can choose the wrong magnetic order, or give one to a crystal that really has none."], "caution": "The crystal's structure or ground state is in some doubt; see the notes after the results.", "structure": {"cell": {"a": 9.199, "b": 3.502, "c": 6.507, "beta": 109.02}, "sites": [["Cu", "2a", 0, 0, 0], ["V", "4i", 0.1986, 0, 0.6646], ["O", "4i", 0.0372, 0, 0.7337], ["O", "4i", 0.3033, 0, 0.4278], ["O", "4i", 0.3464, 0, 0.892]], "relaxed_in": "r²SCAN", "starting_structure": "a calculated one from the Open Quantum Materials Database"}, "values": {"is_altermagnet": false, "largest_spin_moment_within_a_sphere_μB": 0.66}, "measured": ["Measured on CuV2O6 (triclinic, P-1): ordered moment 0.7 μB (for Cu, 0 K, powder neutron diffraction with NMR extrapolation).", "Measured on CuV2O6 (P-1): ordered moment 0.72 μB (for Cu, assuming one of two possible magnetic structures, extrapolated to 0 K, by neutron diffraction, on a powder)."], "ground_state": {"method": "r²SCAN", "program": "dft", "energy_above_hull_meV_per_atom": 8, "magnetic_order": "antiferromagnetic"}, "notes_on_the_results": {"notes": ["In the calculated order, spins are parallel out to 3.50 Å, and opposed in all of the Cu–Cu pairs at 4.92 Å and in all at 6.51 Å. The real crystal's pattern can be another.", "It isn't an altermagnet, since a translation takes one spin's atoms to the other's, which makes the two spins' bands the same at every k-point. None of the orders that were searched is one.", "The remaining notes are on the crystal's structure and ground state.", "The crystal lies 8 meV per atom above another structure of this formula, one from the Materials Project in space group P-1.", "Without a U, the gap in r²SCAN of a compound with moments on an open d shell can be several times too narrow."]}}